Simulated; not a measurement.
{"formula": "Ag2Al2Te3Se", "space_group": "C2", "property": "Seebeck coefficient against doping and temperature", "of": {"carriers": "holes"}, "method": {"name": "Boltzmann equation at a constant relaxation time, on r²SCAN's bands with spin–orbit coupling and without rVV10", "program": "The DFT code and BoltzTraP2 26.3.1"}, "notes": ["BoltzTraP2 interpolated the bands from 233 k-points that symmetry leaves distinct, and misses further points near the edges by about 1 meV.", "Each mass is that of one parabolic band with as many holes and the same conductivity or Seebeck coefficient.", "The values without an axis are for grains of all orientations side by side. In so low a symmetry the axes are the conductivity's principal ones, which are found anew at each doping and temperature.", "While one sign of carrier conducts, the coefficient depends on how the relaxation time changes with energy, and not on its length. The second set of values has scattering in proportion to the density of states, which in doped crystals missed measurements by more, nearly always falling short, and sometimes had the wrong sign.", "Doping only moves the Fermi level in the static crystal's bands, which is crude at 10²¹ per cm³. Phonon drag and polarons are left out, and whether the crystal can be so doped or so heated isn't calculated.", "The remaining notes are on the crystal's structure and ground state.", "r²SCAN+rVV10 puts Cu's and Ag's filled d levels too high, so such a compound's gap is typically 0.6 to 1.1 eV too narrow, and can close.", "With spin–orbit coupling a gap in r²SCAN+rVV10 is usually too narrow, so it needn't be nearer the real one than the gap without."], "caution": "Some of these results are doubtful; see the notes after them.", "structure": {"cell": {"a": 13.175, "b": 6.289, "c": 6.218, "beta": 117.11}, "sites": [["Ag", "4c", 0.1188, 0, 0.8582], ["Al", "4c", 0.1205, 0.4774, 0.3822], ["Te", "2a", 0, 0.7102, 0], ["Te", "4c", 0.25, 0.7346, 0.7307], ["Se", "2b", 0, 0.27, 0.5]], "relaxed_in": "r²SCAN+rVV10", "starting_structure": "a calculated one from the Open Quantum Materials Database"}, "values": {"net_doping_per_cm3": [1e+18, 1e+19, 1e+20, 1e+21], "seebeck_coefficient_microvolt_per_K": {"300 K": [420, 236, 114, 58], "600 K": [578, 384, 216, 101], "900 K": [671, 474, 287, 131]}, "seebeck_coefficient_with_scattering_by_density_of_states_microvolt_per_K": {"300 K": [331, 147, 27, 0], "600 K": [453, 258, 92, 7], "900 K": [538, 342, 157, 29]}, "seebeck_coefficient_by_axis_microvolt_per_K": {"best conducting": {"300 K": [405, 220, 96, 69], "600 K": [549, 355, 189, 118], "900 K": [643, 446, 261, 146]}, "second": {"300 K": [443, 256, 123, 47], "600 K": [593, 398, 225, 85], "900 K": [677, 480, 290, 117]}, "third": {"300 K": [438, 255, 138, 57], "600 K": [617, 423, 252, 98], "900 K": [704, 507, 317, 128]}}, "conductivity_over_relaxation_time_1e18_per_ohm_m_s": {"300 K": [0.051, 0.49, 3.7, 25], "600 K": [0.036, 0.36, 3.2, 22], "900 K": [0.026, 0.26, 2.5, 18]}, "conductivity_over_relaxation_time_by_axis_1e18_per_ohm_m_s": {"best conducting": {"300 K": [0.087, 0.8, 5.3, 26], "600 K": [0.051, 0.5, 4.1, 23], "900 K": [0.033, 0.32, 2.9, 20]}, "second": {"300 K": [0.038, 0.37, 3.3, 26], "600 K": [0.031, 0.31, 2.9, 22], "900 K": [0.024, 0.24, 2.3, 18]}, "third": {"300 K": [0.029, 0.28, 2.5, 24], "600 K": [0.026, 0.26, 2.5, 21], "900 K": [0.023, 0.23, 2.2, 17]}}, "undoped_seebeck_coefficient_microvolt_per_K": {"900 K": -609}, "undoped_seebeck_coefficient_with_scattering_by_density_of_states_microvolt_per_K": {"900 K": -859}, "undoped_seebeck_coefficient_by_axis_microvolt_per_K": {"best conducting": {"900 K": -579}, "second": {"900 K": -621}, "third": {"900 K": -630}}, "undoped_conductivity_over_relaxation_time_1e18_per_ohm_m_s": {"900 K": 0.00029}, "undoped_conductivity_over_relaxation_time_by_axis_1e18_per_ohm_m_s": {"best conducting": {"900 K": 0.0003}, "second": {"900 K": 0.00029}, "third": {"900 K": 0.00028}}, "undoped_carriers_of_each_sign_per_cm3": {"900 K": 1700000000000000.0}, "fermi_level_below_the_valence_band_top_eV": {"300 K": [-0.06, 0.01, 0.1, 0.28], "600 K": [-0.2, -0.08, 0.06, 0.25], "900 K": [-0.38, -0.2, -0.02, 0.21]}, "conductivity_mass_in_electron_masses": {"300 K": [0.55, 0.58, 0.75, 1.1], "600 K": [0.78, 0.79, 0.89, 1.3], "900 K": [1.1, 1.1, 1.1, 1.5]}, "seebeck_mass_in_electron_masses": {"300 K": [0.57, 0.6, 0.91, 2.0], "600 K": [0.96, 0.99, 1.2, 1.8], "900 K": [1.3, 1.3, 1.4, 1.7]}, "highest_power_factor_over_relaxation_time_1e10_W_per_m_K2_s": {"300 K": 8.5, "600 K": 23, "900 K": 33}, "doping_at_that_power_factor_per_cm3": {"300 K": 9e+20, "600 K": 7e+20, "900 K": 7e+20}, "seebeck_coefficient_at_that_power_factor_microvolt_per_K": {"300 K": 61, "600 K": 119, "900 K": 155}, "with_a_coefficient_of_at_least_100_microvolt_per_K": {"highest_power_factor_over_relaxation_time_1e10_W_per_m_K2_s": {"300 K": 5.5}, "doping_at_that_power_factor_per_cm3": {"300 K": 2e+20}, "seebeck_coefficient_at_that_power_factor_microvolt_per_K": {"300 K": 100}}, "gap_of_these_bands_eV": 1.54}, "ground_state": {"method": "r²SCAN+rVV10", "program": "dft", "energy_above_hull_meV_per_atom": 15, "magnetic_order": "none"}, "notes_on_the_results": {"notes": ["The bands have a gap of 1.54 eV, against a gap of 1.66 eV without spin–orbit coupling.", "Within 0.3 eV of their top, the valence bands have maxima at Γ (one valley) and at Γ (one valley, 0.17 eV lower).", "The undoped values hang on the gap, and the coefficient above all on the assumption that electrons and holes have the same relaxation time. At 900 K they hold only for a perfect crystal, since a real one's defects can outnumber so few carriers. At 900 K the coefficient can be tens of μV/K off, since the sums count no state over 18 kT from the Fermi level. At 300 and 600 K the gap is too wide for the sums to give them.", "The highest power factor is sought among the dopings of 10¹⁷ to 10²¹ per cm³ that give the coefficient the carriers' own sign, and leave the Fermi level within 0.5 eV of the gap. At 300 K its coefficient is under 100 μV/K in size, so the carriers' own conduction of heat would leave a poor thermoelectric."], "on_the_method": {"known_error": "In our only tests with gaps over 1 eV in r²SCAN, on three oxides and TiCoSb, whose gaps reach 2.2 eV, it fell short of all 14 measured coefficients, typically by a third."}}, "run_times": {"this_property": ["r²SCAN single point, 2 runs (8 atoms): 12 s (48 k-points) and 15 s (180 k-points) on 4 vCPUs (AMD EPYC).", "r²SCAN single point with band energies, 2 runs (8 atoms, 48 k-points): 7 s (bands at 5 k-points) and 16 s (bands at 93 k-points) on 4 vCPUs (AMD EPYC).", "r²SCAN+SOC single point with band energies, 4 runs (8 atoms, 48 k-points): from 14 s (bands at 5 k-points) to 48 s (bands at 130 k-points) on 16 vCPUs (AMD EPYC), summing to 2.1 min.", "BoltzTraP2, band interpolation and Boltzmann transport (8 atoms, 16 bands, 233 irreducible k-points): 22 s on 4 vCPUs (Intel Xeon).", "BoltzTraP2, band interpolation and search for valleys (8 atoms, 16 bands, 233 irreducible k-points): 14 s on 4 vCPUs (Intel Xeon).", "Together these used 39 vCPU-minutes."]}}